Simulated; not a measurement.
{"formula": "Sr2CaGa2Ge2", "space_group": "Immm", "property": "orbital make-up of the electronic states", "method": {"name": "r²SCAN, with Löwdin's projections of the states", "program": "our DFT code", "known_error": "In our tests on 61 crystals, our DFT code and VASP agreed within 0.05 eV on a centre and 1 point on a share nine times in ten, but another choice of orbitals often changes a share by 10 to 60% of itself, and typically moves a centre by 0.1 eV, or by 0.3 for an early metal's d and 0.7 for a metal's p."}, "notes": ["Our DFT code projects the states on free atoms' orbitals, made orthogonal by Löwdin's method, and our own script averages over energy, so counts and shares are approximate.", "A shell's centre is the mean energy of the middle 80% of its filled states, over all its element's atoms, and its marks are the means around their 10% and 90% points. Its count includes its share of the bonds, so a formally empty shell has one too.", "Energies are from the Fermi level, and states are counted down to −17 eV. A shell may have gaps between its marks, so its centre is a mean and needn't be a level. Weight in a distant band can pull a mark far out, and the centre too.", "Densities of states are of both spins, and are converged to about 5%, except beside narrow peaks and in dips. Those at the Fermi level are averaged over about 0.1 eV, so beside a steep edge they take in its tail.", "The rest of the states lies in shells that aren't named, such as most elements' outer s, or in no orbital, as between the atoms. Most metals' empty p shells aren't projected on, so their neighbours' counts and shares take in part of that weight.", "The empty d shells of Sr and Ca are projected on for the shares, and not for the counts.", "The d shells of Sr and Ca are wide enough to take in part of the neighbours' states, so their weight at the Fermi level can be too high."], "structure": {"cell": {"a": 4.164, "b": 4.699, "c": 18.935}, "sites": [["Sr", "4i", 0, 0, 0.1817], ["Ca", "2b", 0, 0.5, 0.5], ["Ga", "4j", 0.5, 0, 0.4369], ["Ge", "4i", 0, 0, 0.362]], "relaxed_in": "r²SCAN", "starting_structure": "a calculated one, made by putting other elements into a structure from the Materials Project or the Crystallography Open Database and relaxing it with the learned potential PET-OMat"}, "values": {"filled_shells": {"Ga 4s": {"electrons_per_atom": 1.1, "centre_eV": -7.09, "lower_mark_eV": -9.9, "upper_mark_eV": -3.5}, "Ga 4p": {"electrons_per_atom": 2.6, "centre_eV": -3.07, "lower_mark_eV": -8.3, "upper_mark_eV": -0.8}, "Ge 4s": {"electrons_per_atom": 1.5, "centre_eV": -8.5, "lower_mark_eV": -9.9, "upper_mark_eV": -4.6}, "Ge 4p": {"electrons_per_atom": 3.7, "centre_eV": -2.25, "lower_mark_eV": -5.0, "upper_mark_eV": -1.0}}, "states_at_the_fermi_level_per_eV_per_atom": 0.27, "mean_states_per_eV_per_atom_in_ranges_from_the_fermi_level": {"−1.5 to 0 eV": 0.39, "−0.3 to 0 eV": 0.24, "0 to 0.3 eV": 0.28, "0 to 1.5 eV": 0.49}, "shares_at_the_fermi_level_percent": {"Sr 4d": 34, "Ga 4p": 22, "Ca 3d": 20, "Ge 4p": 14, "Ga 4s": 5, "the rest": 5}, "states_at_the_fermi_level_per_eV_per_atom_of_its_element": {"Sr 4d": 0.32, "Ca 3d": 0.37, "Ga 4s": 0.048, "Ga 4p": 0.2, "Ge 4s": 0.003, "Ge 4p": 0.13}}, "ground_state": {"method": "r²SCAN", "program": "our DFT code", "energy_above_hull_meV_per_atom": 27, "magnetic_order": "none"}, "notes_on_the_results": {"notes": ["Within 1.5 eV of the Fermi level the density of states, per eV and atom and averaged over about 0.1 eV, is highest (0.80) at −1.30 eV. Within 1.5 eV of the Fermi level it is lowest (0.16) at −0.55 eV."]}, "run_times": {"this_property": ["Our DFT code, r²SCAN single point with density of states, 2 runs (7 atoms, 9×9×9 k-mesh, 16×16×16 k-mesh for the density of states): 33 to 42 s each on 16 vCPUs (AMD EPYC).", "Of these, the runs added for the analysis of the shells (methods run: r²SCAN) used 8.8 vCPU-minutes.", "Of these, the runs added for the analysis of the Fermi level (methods run: r²SCAN) used 11 vCPU-minutes.", "A calculation may also rest on runs that weren't added for it."]}}